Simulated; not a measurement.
{"formula": "Na2Mg(SO4)2·4H2O", "space_group": "P2_1/c", "property": "relaxed structure and formation energy", "method": {"name": "r²SCAN", "program": "dft", "known_error": "On oxides and halides in our tests, it missed measured formation enthalpies by 0.07 eV per atom and volumes by 1% on average. Its competing phases and elements may have used any of our builds. Put on one zero, their energies agreed within 0.13 meV per atom in nine of ten, but about one magnetic run in fifty ended in another state."}, "notes": ["The hull is built from a list of measured and predicted phases of these elements, in the same method. Most of those were relaxed by a learned potential and then loosely by DFT, which in a few left the potential's cell as it was.", "The formation energy leaves out zero-point energy, which matters with so much hydrogen.", "A label such as H1 counts that element's sites, in the structure's order.", "The formation energy is relative to bcc Na, hcp Mg, H₂ molecules, orthorhombic S₈ and O₂ molecules.", "Our list of phases has no other structure of this formula, so none was compared.", "The gap in r²SCAN is typically 20 to 30% too narrow, by our tests."], "structure": {"cell": {"a": 5.451, "b": 8.244, "c": 11.077, "beta": 100.17}, "sites": [["Na", "4e", 0.1218, 0.0741, 0.364], ["Mg", "2a", 0, 0, 0], ["H", "4e", 0.2211, 0.6368, 0.3412], ["H", "4e", 0.2322, 0.0527, 0.8175], ["H", "4e", 0.2368, 0.723, 0.0127], ["H", "4e", 0.3294, 0.6997, 0.6381], ["S", "4e", 0.3777, 0.2101, 0.6364], ["O", "4e", 0.1236, 0.5358, 0.3364], ["O", "4e", 0.1789, 0.7116, 0.5758], ["O", "4e", 0.2165, 0.0779, 0.5805], ["O", "4e", 0.3116, 0.1357, 0.0706], ["O", "4e", 0.3566, 0.2284, 0.7684], ["O", "4e", 0.356, 0.6734, 0.8687]], "relaxed_in": "r²SCAN", "before_relaxation": {"source": "a measured one from the Crystallography Open Database", "space_group": "P2_1/c", "cell": {"a": 5.539, "b": 8.242, "c": 11.126, "beta": 100.84}, "sites": [["Na", "4e", 0.1305, 0.0705, 0.3618], ["Mg", "2a", 0, 0, 0], ["H", "4e", 0.198, 0.619, 0.347], ["H", "4e", 0.215, 0.034, 0.825], ["H", "4e", 0.245, 0.726, 0.034], ["H", "4e", 0.276, 0.702, 0.637], ["S", "4e", 0.3693, 0.2092, 0.6364], ["O", "4e", 0.1273, 0.5378, 0.3397], ["O", "4e", 0.1774, 0.7092, 0.5809], ["O", "4e", 0.2091, 0.0786, 0.5802], ["O", "4e", 0.3058, 0.1372, 0.0704], ["O", "4e", 0.3476, 0.2288, 0.7663], ["O", "4e", 0.3703, 0.6717, 0.8679]]}}, "values": {"formation_energy_eV_per_atom": -1.579, "energy_above_hull_meV_per_atom": 0, "cohesive_energy_eV_per_atom": 4.08, "band_gap_eV": 6.07, "gap_is_direct": true, "least_direct_gap_eV": 6.07, "density_g_per_cm3": 2.27, "volume_Å3_per_atom": 9.8, "magnetic_order": "none", "dimensions_of_bonding": 3, "is_polar": false, "nearest_neighbours_Å": {"H–O": 0.98, "S–O": 1.47, "Mg–O": 2.06, "Na–O": 2.36}, "neighbours": {"Na": "6 O at 2.36 to 2.58 Å [NaO₆ octahedron, angles 75 to 113°]", "Mg": "6 O (2 at 2.06, 2 at 2.07 and 2 at 2.10 Å) [MgO₆ octahedron]", "H1 and H2": "1 O at 0.98 Å, facing 1 O at 1.73 Å (O–H···O 166 to 169°)", "H3 and H4": "1 O at 0.98 Å, facing 1 O at 1.85 to 1.87 Å (O–H···O 159 to 163°)", "S": "4 O (1 at 1.47, 1 at 1.48 and 2 at 1.49 Å)", "O1 and O2": "2 H at 0.98 Å (103 to 107° apart), 1 Mg at 2.06 to 2.10 Å and 1 Na at 2.40 to 2.58 Å", "O3": "1 S at 1.47 Å and 2 Na at 2.36 and 2.40 Å", "O4": "1 S at 1.48 Å and 1 Mg at 2.07 Å", "O5 and O6": "1 S at 1.49 Å and 1 Na at 2.40 to 2.43 Å"}, "shortest_distances_of_other_pairs_Å": {"Na–Na": 3.71, "Na–Mg": 3.92}, "lowest_mixture_of_other_formulas": [{"formula": "Na2Mg(SO4)2·5H2O", "space_group": "P2_1/c", "share_of_atoms": 0.862, "formation_energy_eV_per_atom": -1.521}, {"formula": "Na6Mg(SO4)4", "space_group": "P2_1/c", "share_of_atoms": 0.083, "formation_energy_eV_per_atom": -2.015, "structure_is_from": "the Materials Project"}, {"formula": "MgSO4·H2O", "space_group": "C2/c", "share_of_atoms": 0.055, "formation_energy_eV_per_atom": -1.797, "structure_is_from": "the Materials Project"}], "energy_above_that_mixture_meV_per_atom": -3}, "measured": ["Measured at an unlisted temperature: a = 5.539 Å, b = 8.242 Å, c = 11.126 Å and β = 100.84° (Hawthorne, The Canadian Mineralogist 23, 669, 1985; COD 9004183). The relaxed volume is 1.8% smaller. In the measured cell, the relaxed fractional coordinates put every atom but H within 0.09 Å of its measured place, and every H within 0.30 Å. A measured place of H is often rough, above all where it was found with X-rays, which hardly see H and put it too near the atom that it is bonded to.", "The measured bulk modulus is 36 GPa, by x-ray diffraction under pressure, on a single crystal (assessed by Pardo et al., American Mineralogist, 2023).", "Measured: density 2.23 g/cm³ (blödite).", "Measured: density 2.232 g/cm³ (astrakhanite).", "Measured: volume 9.98 Å³/atom (diffraction)."], "notes_on_the_results": {"notes": ["DFT reaches this structure both by itself and after a learned potential has taken the relaxation's first steps. No distortion of lower symmetry was looked for, except any that an order of spins or orbitals brings, so the crystal may be unstable against one.", "Through its 6 O, Na shares an edge with 1 Na, and corners with 2 Mg and 4 S. Through its 6 O, Mg shares corners with 4 Na and 2 S. Through its 4 O, S shares corners with 4 Na and 1 Mg.", "The relaxed crystal is itself among the listed phases, one from the Materials Project, and the Materials Project or the COD lists a sample in its space group.", "No moments survive from a start with parallel spins.", "The band gap is direct, at Γ. The valence bands are as high at a point near k = (0.17, 0, −0.22), to within 0.01 eV. Here k is in the reciprocal axes of the conventional cell."]}, "run_times": {"relaxation_and_ground_state": ["The learned potential PET-MAD, first guess at the structure, which DFT may not use (50 atoms): 21 s on 4 vCPUs (AMD EPYC).", "r²SCAN single point, 3 runs (50 atoms): from 15 s (24 k-points, spin-polarised) to 30 s (84 k-points) on 16 vCPUs (AMD EPYC), summing to 63 s.", "r²SCAN relaxation, 2 runs (50 atoms): 21 s (24 k-points, 6 steps) and 21 s (16 k-points, 8 steps) on 16 vCPUs (AMD EPYC).", "r²SCAN single point with band energies, 2 runs (50 atoms, 24 k-points): 13 s (bands at 16 k-points) and 29 s (bands at 75 k-points) on 16 vCPUs (AMD EPYC).", "Together these used 41 vCPU-minutes."]}}